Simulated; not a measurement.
{"formula": "RbSiH5", "space_group": "Ima2", "property": "electric field gradients and quadrupole couplings", "method": {"name": "r²SCAN", "program": "dft", "known_error": "In our tests on 74 crystals, 83 quadrupole couplings of various elements lay typically 10% from the measured ones, and within 25% four times in five, though small ones can be far off."}, "notes": ["The gradients are for atoms at rest. Vzz is the tensor's principal value of largest size. A coupling is the size of eQVzz/h, for the isotope's tabulated quadrupole moment Q (Stone, IAEA, INDC(NDS)-0833, 2021). A site's number counts its element's sites in the structure's order.", "Our tests had no ²H.", "The remaining notes are on the crystal's structure and ground state.", "The gap in r²SCAN is typically 20 to 30% too narrow, by our tests."], "structure": {"cell": {"a": 9.576, "b": 7.783, "c": 5.07}, "sites": [["Rb", "4a", 0, 0, 0], ["Si", "4b", 0.25, 0.0985, 0.4921], ["H", "4b", 0.25, 0.2276, 0.2063], ["H", "4b", 0.25, 0.5159, 0.2398], ["H", "4b", 0.25, 0.5536, 0.795], ["H", "8c", 0.0897, 0.1297, 0.4867]], "relaxed_in": "r²SCAN", "starting_structure": "a calculated one from the Alexandria database"}, "values": {"sites": {"Rb": {"Vzz_1e21_V_per_m2": 4.48, "asymmetry": 0.23, "Vzz_axis": "at 80° to the line to its nearest atom, an H", "isotope": "87Rb", "quadrupole_coupling_size_MHz": 14.5, "highest_NQR_line_MHz": 7.29}, "Si": {"Vzz_1e21_V_per_m2": -1.92, "asymmetry": 0.78}, "H1": {"Vzz_1e21_V_per_m2": 1.09, "asymmetry": 0.0, "isotope": "2H", "quadrupole_coupling_size_MHz": 0.075, "highest_NQR_line_MHz": 0.056}, "H2": {"Vzz_1e21_V_per_m2": 1.13, "asymmetry": 0.15, "isotope": "2H", "quadrupole_coupling_size_MHz": 0.078, "highest_NQR_line_MHz": 0.062}, "H3": {"Vzz_1e21_V_per_m2": 1.08, "asymmetry": 0.1, "isotope": "2H", "quadrupole_coupling_size_MHz": 0.075, "highest_NQR_line_MHz": 0.058}, "H4": {"Vzz_1e21_V_per_m2": 1.05, "asymmetry": 0.07, "isotope": "2H", "quadrupole_coupling_size_MHz": 0.073, "highest_NQR_line_MHz": 0.056}}}, "ground_state": {"method": "r²SCAN", "program": "dft", "energy_above_hull_meV_per_atom": 38, "magnetic_order": "none"}, "run_times": {"this_property": ["r²SCAN single point with electric field gradients (14 atoms, 256 k-points): 5 s on 4 vCPUs (AMD EPYC)."]}}